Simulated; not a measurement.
{"formula": "In2SnSe3", "space_group": "P2_1/m", "property": "spin–orbit splittings at the band edges", "method": {"name": "r²SCAN with spin–orbit coupling", "program": "dft", "known_error": "In our tests on 11 semiconductors with no atom heavier than tellurium, r²SCAN's split-off energies were typically 5% under the measured ones (in Carrier and Wei, arXiv:cond-mat/0403409), while its gaps are usually too narrow, and its spin splittings have had only one test against measurement (Sakano et al., arXiv:1205.3005)."}, "notes": ["The bands, and so the gap, were made self-consistent with spin–orbit coupling, with no atom moved.", "The crystal has an inversion, which with time reversal keeps every level twofold, so no band's spins are split.", "Coordinates of k are in the reciprocal axes of the conventional cell."], "caution": "The crystal's structure or ground state is in some doubt; see the notes after the results.", "structure": {"cell": {"a": 6.539, "b": 4.17, "c": 12.653, "beta": 95.7}, "sites": [["In", "2e", 0.0118, 0.25, 0.3613], ["In", "2e", 0.0562, 0.25, 0.1235], ["Sn", "2e", 0.4267, 0.25, 0.6635], ["Se", "2e", 0.1787, 0.25, 0.917], ["Se", "2e", 0.4381, 0.25, 0.2037], ["Se", "2e", 0.755, 0.25, 0.5395]], "relaxed_in": "r²SCAN+rVV10", "starting_structure": "a calculated one from the Alexandria database"}, "values": {"r²SCAN_gap_without_the_coupling_eV": 0.57, "r²SCAN_gap_with_the_coupling_eV": 0.55, "valence_top_at": "near k = (0.38, 0, −0.25)", "conduction_bottom_at": "near k = (0.46, 0, −0.5)", "valence_spin_splitting_meV": 0, "valence_spin_splitting_coefficient_α_eV_Å": 0, "conduction_spin_splitting_meV": 0, "conduction_spin_splitting_coefficient_α_eV_Å": 0}, "ground_state": {"method": "r²SCAN+rVV10", "program": "dft", "energy_above_hull_meV_per_atom": 121, "magnetic_order": "none"}, "notes_on_the_results": {"notes": ["Without the coupling, neither edge is a threefold level that lies clear of the other bands, so no split-off energy is given.", "The remaining notes are on the crystal's structure and ground state.", "At its size, the gap in r²SCAN+rVV10 is typically 20 to 40% too narrow, by our tests, and can be under half the real one."]}, "run_times": {"this_property": ["r²SCAN single point, 2 runs (12 atoms): 12 s (30 k-points) and 25 s (135 k-points) on 4 vCPUs (AMD EPYC).", "r²SCAN single point with band energies, 2 runs (12 atoms, 72 k-points): 6 s (bands at 38 k-points) and 17 s (bands at 130 k-points) on 16 vCPUs (AMD EPYC).", "r²SCAN single point with band energies (12 atoms, 72 k-points, bands at 22 k-points): 23 s on 4 vCPUs (AMD EPYC).", "r²SCAN+SOC single point with band energies (12 atoms, 60 k-points, with a search for the band edges over many further k-points): 22 s on 16 vCPUs (AMD EPYC).", "Together these used 16 vCPU-minutes."]}}